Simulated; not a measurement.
{"formula": "KNd2NbO6", "space_group": "C2/m", "property": "lattice thermal conductivity", "of": {"temperature_K": 300}, "method": {"name": "the phonons' Boltzmann equation with three-phonon, four-phonon and isotope scattering, and wave-like tunnelling between branches, on forces from r²SCAN", "program": "Our DFT code, phono3py 4.13 and FourPhonon 1.3, with our own scripts for the force constants", "known_error": "In our test of r²SCAN near 300 K on 44 crystals that are bonded in three dimensions, it lay typically 13% above single crystals' measured values and 50% above polycrystals', and one in ten was off by a factor of 2."}, "notes": ["The crystal is taken as perfectly ordered, and any mixing of its elements on one kind of site, as in a solid solution, would usually lower the conductivity, and greatly if their masses differ widely.", "The conductivity is a mean over directions, for the perfect lattice as it is at 0 K, whether or not that survives to this temperature.", "The force constants were fitted to the forces in 70 randomly displaced supercells, with Born charges found by perturbation theory in our DFT code with r²SCAN.", "The strongest bonds set the cubic forces' share, which says little of a loosely held atom.", "The carriers' medians are weighted by the heat that each mode carries, and that of the free path needn't be the product of the other two. These medians follow whichever modes still carry the heat, so more scattering can raise them.", "Branches are counted from the lowest at each wavevector.", "The phonons' mesh has 270 wavevectors, and a listed mode's share of the heat is that of all its equivalent wavevectors together. The modes nearest Γ also stand for the longer waves that the mesh misses, so their shares, and those of the lowest frequencies, depend on the mesh.", "Tunnelling between branches is in the conductivity, and is left out of the shares of the heat and of the medians.", "The 4f levels of Nd, which scatter phonons and hold heat in a real crystal, are left out.", "An element's sites are numbered in the order in which the structure lists them.", "Wavevectors q are in the reciprocal axes of the conventional cell.", "Our tests of these vibrations against measurement had no crystal with a partly filled 4f shell in the core.", "The remaining notes are on the crystal's structure and ground state.", "Nd is calculated as trivalent, with its 4f electrons held in the core, so their moment and levels are left out. Its PAW file is pslibrary's, regenerated with an added f projector that was set by agreement with VASP.", "The gap in r²SCAN is usually too narrow, but the 4f levels that are left out, above all Pr's and Tb's, can really lie inside a wide gap, and make the real one narrower still."], "values": {"conductivity_W_per_m_K": 4.2, "conductivity_by_axis_W_per_m_K": {"a": 4.1, "b": 5.0, "c": 3.5}, "isotopically_pure_conductivity_W_per_m_K": 4.2, "conductivity_in_100_nm_grains_W_per_m_K": 2.9, "conductivity_by_axis_within_one_100_nm_grain_W_per_m_K": {"a": 2.9, "b": 3.5, "c": 2.4}, "frequency_below_which_heat_is_carried_in_100_nm_grains_cm-1": {"50%": 63, "90%": 226}, "percent_of_heat_by_the_lowest_three_branches_in_100_nm_grains": 69, "lattice_thermal_diffusivity_mm2_per_s": 1.9, "isochoric_heat_capacity_MJ_per_m3_K": 2.2, "heat_carriers": {"median_free_path_nm": 39, "median_speed_km_per_s": 2.8, "median_lifetime_ps": 12, "percent_of_heat_capacity_that_carries_half_the_heat": 0.63}, "frequency_below_which_heat_is_carried_cm-1": {"50%": 55, "90%": 160}, "percent_of_heat_by_frequency_cm-1": {"0 to 50": 43, "50 to 100": 39, "100 to 150": 7, "150 to 200": 3, "200 to 250": 2, "250 to 300": 1, "300 to 350": 1, "over 350": 5}, "percent_of_heat_by_branch": {"1": 26, "2": 31, "3": 22, "4": 2, "5": 2, "6": 1, "7 to 60": 16}, "modes_that_carry_the_most_heat": [{"branch": 3, "at": "q = (0, 1/9, 0)", "equivalent_wavevectors": 2, "frequency_cm-1": 40, "speed_km_per_s": 6.1, "lifetime_ps": 33, "percent_of_heat": 4.6}, {"branch": 2, "at": "q = (1/3, 1/9, 0)", "equivalent_wavevectors": 4, "frequency_cm-1": 41, "speed_km_per_s": 3.8, "lifetime_ps": 30, "percent_of_heat": 3.9}, {"branch": 1, "at": "q = (0, 0, 1/5)", "equivalent_wavevectors": 2, "frequency_cm-1": 22, "speed_km_per_s": 2.6, "lifetime_ps": 110, "percent_of_heat": 3.8}, {"branch": 3, "at": "q = (1/3, 0, 0)", "equivalent_wavevectors": 2, "frequency_cm-1": 55, "speed_km_per_s": 5.5, "lifetime_ps": 15, "percent_of_heat": 2.6}, {"branch": 3, "at": "q = (0, 1/9, 1/5)", "equivalent_wavevectors": 4, "frequency_cm-1": 55, "speed_km_per_s": 5.1, "lifetime_ps": 12, "percent_of_heat": 2.5}, {"branch": 2, "at": "q = (0, 1/9, 1/5)", "equivalent_wavevectors": 4, "frequency_cm-1": 34, "speed_km_per_s": 3.2, "lifetime_ps": 30, "percent_of_heat": 2.5}, {"branch": 3, "at": "q = (0, 0, 1/5)", "equivalent_wavevectors": 2, "frequency_cm-1": 43, "speed_km_per_s": 5.2, "lifetime_ps": 18, "percent_of_heat": 2.4}, {"branch": 2, "at": "q = (1/3, 1/9, −1/5)", "equivalent_wavevectors": 4, "frequency_cm-1": 43, "speed_km_per_s": 3.4, "lifetime_ps": 23, "percent_of_heat": 2.3}], "heat_capacity_weighted_anharmonic_linewidth_percent_of_frequency": 2.5, "cubic_forces_at_classical_thermal_displacements_percent_of_harmonic": 15, "four_phonon_percent_of_heat_carrying_phonons_scattering": 4, "tunnelling_percent_of_conductivity": 10}, "structure": {"cell": {"a": 12.594, "b": 5.717, "c": 8.751, "beta": 105.9}, "sites": [["K", "4i", 0.1151, 0, 0.4794], ["Nd", "4i", 0.1296, 0, 0.9293], ["Nd", "4i", 0.4111, 0, 0.7958], ["Nb", "4i", 0.3415, 0, 0.298], ["O", "4g", 0, 0.2507, 0], ["O", "4i", 0.325, 0, 0.5], ["O", "8j", 0.0483, 0.2676, 0.7071], ["O", "8j", 0.2359, 0.2331, 0.168]], "relaxed_in": "r²SCAN", "starting_structure": "a calculated one from the Materials Project"}, "ground_state": {"method": "r²SCAN", "program": "our DFT code", "energy_above_hull_meV_per_atom": 0, "magnetic_order_without_4f_moments": "none"}, "notes_on_the_results": {"notes": ["The conductivity would be 4% higher without four-phonon scattering, and unchanged in the relaxation-time approximation.", "Our own correction for the longest sound waves, which phono3py's mesh samples poorly, gives 16% of the conductivity.", "The grains' walls are taken to scatter every phonon. The conductivity in grains includes 0.44 W/(m K) of tunnelling, which was calculated again with the walls' scattering added to the modes' widths. The values by axis within one grain include tunnelling.", "Tunnelling isn't calculated again for the mean values without four-phonon scattering and with one isotope of each element, but is held at 0.44 W/(m K).", "By the fitted force constants, the lowest optical mode at Γ is 96 cm⁻¹, moving the atoms mostly along b, with 37% of its kinetic energy on Nb, 35% on Nd (33% on Nd1) and 19% on O; and the lowest mode of the waves that double the cell, at q = (0, 0, 1/2), is 41 cm⁻¹, moving the atoms mostly along a, with 70% of its kinetic energy on Nd (40% on Nd1 and 30% on Nd2), 15% on O and 14% on Nb. A mode can be low because its atoms are heavy, so these shares needn't show which atom is held most loosely.", "A separate calculation of its harmonic spectrum, by frozen waves, found no imaginary mode at its own wavevectors."]}, "run_times": {"this_property": ["Drawing of randomly displaced supercells: 2 s on 4 vCPUs (AMD EPYC).", "Our DFT code, r²SCAN single point, 72 runs: from 7 s (60 atoms, 6 k-points) to 31 s (100 atoms, 6 k-points) on 16 vCPUs (AMD EPYC), summing to 19 min.", "Our DFT code, r²SCAN single point, 2 runs (60 atoms, 4 k-points): 21 s each on 4 vCPUs (AMD EPYC).", "Our DFT code, r²SCAN DFPT permittivity and Born charges with their ground state (20 atoms, 30 k-points): 2.1 min on 16 vCPUs (AMD EPYC).", "phono3py and FourPhonon, phonon Boltzmann transport with three-phonon scattering and randomly sampled four-phonon processes, after a fit of force constants to given forces (20 atoms, 270 three-phonon q-points): 5.3 min on 16 vCPUs (Intel Xeon).", "Together these used 7.1 vCPU-hours."]}}